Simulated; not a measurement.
{"formula": "CuSe6Cl2", "space_group": "P-1", "property": "refractive index and optical absorption", "method": {"name": "r²SCAN+rVV10 by independent particles, moved to HSE06's gap, without excitons, local fields, phonons or spin–orbit coupling", "program": "dft", "known_error": "We have no test on magnets, and in our tests on 54 other crystals with direct gaps over 1.2 eV, it missed the refractive index measured below the gap by 3% on average."}, "notes": ["The onsets share the error of HSE06's gap. In our tests on 44 magnetic insulators of 3d metals, HSE06 missed the measured gap, mostly an edge of absorption, by 0.7 eV on average, and was usually too wide.", "The remaining notes are on the crystal's structure and ground state.", "r²SCAN binds monovalent Cu in halides too weakly against divalent Cu and the metal, by 0.3 to 0.5 eV for each Cu atom in our tests against measurement. So it makes the real CuCl, CuBr and CuI unstable, and halides with less Cu too stable.", "Without a U, the gap in r²SCAN+rVV10 of a compound with moments on an open d shell can be several times too narrow.", "r²SCAN+rVV10 can choose the wrong magnetic order, or give one to a crystal that really has none."], "caution": "Some of these results are doubtful; see the notes after them.", "structure": {"cell": {"a": 4.102, "b": 7.599, "c": 7.828, "alpha": 68.15, "beta": 87.21, "gamma": 82.31}, "sites": [["Cu", "1a", 0, 0, 0], ["Se", "2i", 0.0687, 0.5215, 0.7688], ["Se", "2i", 0.1589, 0.726, 0.284], ["Se", "2i", 0.1753, 0.2194, 0.4795], ["Cl", "2i", 0.4068, 0.8629, 0.8691]], "relaxed_in": "r²SCAN+rVV10", "starting_structure": "a calculated one, made by putting other elements into a structure from the Materials Project or the Crystallography Open Database and relaxing it with the learned potential PET-OMat"}, "values": {"refractive_index_at_long_wavelengths": 2.77, "electronic_permittivity": 7.65, "refractive_index_at_589_nm": 2.75, "refractive_index_at_589_nm_by_polarisation": {"at 12° from a": 2.23, "at 13° from b": 2.74, "at 29° from c": 3.21}, "birefringence_at_long_wavelengths": 0.726, "birefringence_at_589_nm": 0.972, "abbe_number": null, "onset_of_direct_absorption_at_1_per_μm_eV": 1.44, "onset_above_band_gap_eV": 0.07, "onset_of_direct_absorption_at_10_per_μm_eV": 1.54, "direct_absorption_at_589_nm_per_μm": 5.1, "efficiency_of_an_ideal_solar_cell_0.5_μm_thick_by_direct_absorption_percent": 30.9}, "ground_state": {"method": "r²SCAN+rVV10", "program": "dft", "energy_above_hull_meV_per_atom": 29, "magnetic_order": "antiferromagnetic"}, "notes_on_the_results": {"notes": ["Every transition is moved up by 0.84 eV, which makes the least direct gap 1.42 eV, as in HSE06. The band gap in HSE06 is 1.36 eV, and without phonons nothing is absorbed between the two.", "The transition across r²SCAN+rVV10's least direct gap is weak: its Kane energy 2|p|²/m is 0.01 eV, as a mean over polarisations. The first transition at that point whose mean Kane energy is 1 eV or more lies 2.93 eV higher.", "The polarisations' onsets lie close together: their spread, from where one reaches 1 per μm to where all do, is 0.05 eV.", "Up to 8 eV, the mean ε₂, smoothed by 0.1 eV, has peaks of 6.3 at 1.6 eV, 3.3 at 2.8 eV and 9.4 at 4.5 eV.", "Light of 589 nm lies above the direct gap, so the index there is the real part of a complex one, which we haven't tested and which can change fast with the wavelength. The mean index rises by 0.3139 from 656 to 486 nm, for an Abbe number of 5.6, which doesn't count, since the crystal absorbs at or near those wavelengths.", "Sunlight (AM1.5G) offers 34.2 mA/cm² above the band gap of 1.36 eV, of which a film 500 nm thick on a mirror, with no reflection at its front, absorbs 31.5 by direct transitions. With only the radiative loss of a perfect absorber with that gap, a film's efficiency would be 30.9%. That is as uncertain as the absorption near the edge.", "The shift exceeds the gap that it corrects, so the strength of the absorption near the edge is uncertain. Where that absorption is strong, the index is uncertain too, even at long wavelengths. In a magnet one shift for all transitions is crude, and those within an ion's own shell, which colour many such crystals, are missing. Local fields would lower the index and the absorption most for light polarised perpendicular to its chains.", "The remaining notes are on the crystal's structure and ground state.", "The crystal's relaxation moved far from the starting structure."]}, "run_times": {"this_property": ["HSE06 single point with band energies (18 atoms, 20 k-points, bands at 11 k-points, spin-polarised): 84 s on 16 vCPUs (Intel Xeon).", "r²SCAN+rVV10 single point with independent-particle optics (18 atoms, 96 k-points, 211 bands, k·p interpolation between the k-points, spin-polarised): 70 s on 16 vCPUs (AMD EPYC).", "r²SCAN+rVV10 single point with independent-particle optics (18 atoms, 96 k-points, 1 k-point for the optics, 27 empty bands, spin-polarised): 95 s on 16 vCPUs (Intel Xeon).", "Together these used 66 vCPU-minutes."]}}